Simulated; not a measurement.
{"formula": "CuCoCr4S8", "space_group": "F-43m", "property": "magnetocrystalline anisotropy and orbital moments", "method": {"name": "r²SCAN with spin–orbit coupling, by second variation with a local stand-in for r²SCAN's exchange–correlation kernel in the spins' response", "program": "dft", "known_error": "We haven't tested its orbital moments against measurements."}, "notes": ["Orbital moments are means over a site's atoms, within atomic spheres, in second variation, and positive where parallel to the atom's spin.", "The finest k-mesh has 216 points, with 136 empty bands and a smearing of 0.1 eV.", "An element's sites are numbered as they come in the structure.", "The remaining notes are on the crystal's structure and ground state.", "Without a U, r²SCAN can turn an insulating sulfide or selenide with moments into a metal, as r²SCAN did GaV₄S₈ in our tests, though most such metals had no gap in HSE06 either.", "r²SCAN can give a metal moments that are too large, or that the real one lacks, and can choose the wrong order."], "caution": "The crystal's structure or ground state is in some doubt; see the notes after the results.", "values": {"anisotropy_constant_MJ_per_m3": null, "spin_magnetisation_T": 0.4, "orbital_moments_μB": {"spins along a": {"Cu": 0.015, "Co": 0.096, "Cr": -0.02}}}, "structure": {"cell": {"a": 9.859}, "sites": [["Cu", "4a", 0, 0, 0], ["Co", "4c", 0.25, 0.25, 0.25], ["Cr", "16e", 0.6261, 0.6261, 0.6261], ["S", "16e", 0.3818, 0.3818, 0.3818], ["S", "16e", 0.8674, 0.8674, 0.8674]], "relaxed_in": "r²SCAN", "starting_structure": "a calculated one from the Materials Project"}, "ground_state": {"method": "r²SCAN", "program": "dft", "energy_above_hull_meV_per_atom": 5, "magnetic_order": "ferrimagnetic"}, "notes_on_the_results": {"notes": ["In the calculated order, spins are parallel out to 3.52 Å, and opposed in all of the Co–Cr pairs at 4.09 Å. The real crystal's pattern can be another.", "Spin–orbit coupling is added to the collinear state by second variation. In r²SCAN the spin moments within atomic spheres are Cu −0.12, Co −2.27, Cr 2.68, S1 −0.13, S2 −0.11 μB.", "The crystal and its order are cubic, so to second order in the coupling no direction is favoured. The fourth-order constant that is left isn't calculated. In a metal it is usually some hundredths of a MJ/m³, but can be much more where an atom has a large orbital moment.", "The remaining notes are on the crystal's structure and ground state.", "The Co ions lie on a symmetry axis and, by a rough count from the net moment, may have their d level partly filled, and no run started from a Jahn–Teller distortion that alternates from ion to ion. So r²SCAN could have missed a gap that needs such a distortion, or an order of the orbitals or charges.", "The ground state's Fermi level lies about 0.2 eV below a gap of about 0.6 eV, with 1 hole between them for every 14 atoms."]}, "run_times": {"this_property": ["r²SCAN single point with force-theorem magnetic anisotropy (14 atoms, 6×6×6 k-mesh, spin-polarised): 2.3 min on 4 vCPUs (AMD EPYC)."]}}